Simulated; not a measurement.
{"formula": "C12H16BN6NaS3", "space_group": "P-1", "property": "relaxed structure and formation energy", "method": {"name": "r²SCAN+rVV10", "program": "dft", "known_error": "On molecular and organic crystals with hydrogen in our tests, none with a Hubbard U, it put 14 formation energies 0.1 eV per atom below their measured enthalpies, and made volumes 5% too small, on average. Its competing phases and elements may have used any of our builds. Put on one zero, their energies agreed within 0.13 meV per atom in nine of ten, but about one magnetic run in fifty ended in another state."}, "notes": ["The hull is built from a list of measured and predicted phases of these elements, in the same method. Most of those were relaxed by a learned potential and then loosely by DFT, which in a few left the potential's cell as it was.", "The formation energy leaves out zero-point energy, which matters with so much hydrogen.", "An organic compound can lie far above the hull and still keep, since its bonds change only over high barriers.", "The groups are judged by their atoms' distances, and leave out bonds to metals.", "A label such as C1 counts that element's sites, in the structure's order.", "Our list of phases has no other structure of this formula, so none was compared.", "The gap in r²SCAN+rVV10 is typically 20 to 30% too narrow, by our tests."], "structure": {"cell": {"a": 7.905, "b": 9.962, "c": 11.287, "alpha": 78.68, "beta": 83.16, "gamma": 71.61}, "sites": [["Na", "2i", 0.1955, 0.0464, 0.0447], ["B", "2i", 0.2604, 0.8724, 0.7863], ["C", "2i", 0.0389, 0.8016, 0.6769], ["C", "2i", 0.0986, 0.27, 0.4787], ["C", "2i", 0.1499, 0.8417, 0.4847], ["C", "2i", 0.19, 0.1442, 0.7704], ["C", "2i", 0.2053, 0.397, 0.7269], ["C", "2i", 0.2357, 0.5086, 0.0044], ["C", "2i", 0.2415, 0.8848, 0.5564], ["C", "2i", 0.3756, 0.4722, 0.2008], ["C", "2i", 0.4512, 0.1762, 0.693], ["C", "2i", 0.4708, 0.0335, 0.7114], ["C", "2i", 0.4775, 0.2953, 0.0911], ["C", "2i", 0.4952, 0.6345, 0.7385], ["N", "2i", 0.0265, 0.7889, 0.5601], ["N", "2i", 0.174, 0.8598, 0.6748], ["N", "2i", 0.2775, 0.2439, 0.7288], ["N", "2i", 0.309, 0.0144, 0.7585], ["N", "2i", 0.3611, 0.4285, 0.0953], ["N", "2i", 0.4313, 0.7437, 0.8065], ["H", "2i", 0.0386, 0.3174, 0.5586], ["H", "2i", 0.0738, 0.4199, 0.7741], ["H", "2i", 0.1275, 0.35, 0.405], ["H", "2i", 0.1516, 0.4448, -0.0078], ["H", "2i", 0.1599, 0.8711, 0.8746], ["H", "2i", 0.154, 0.8476, 0.3879], ["H", "2i", 0.1543, 0.6079, 0.0343], ["H", "2i", 0.1939, 0.454, 0.6336], ["H", "2i", 0.224, 0.1867, 0.5015], ["H", "2i", 0.2938, 0.4319, 0.7725], ["H", "2i", 0.3072, 0.5334, 0.9186], ["H", "2i", 0.2931, 0.5749, 0.2212], ["H", "2i", 0.3507, 0.9299, 0.5332], ["H", "2i", 0.4122, 0.0568, 0.2987], ["H", "2i", 0.4421, 0.641, 0.6534], ["H", "2i", 0.4553, 0.7643, 0.3387], ["S", "2i", 0.0254, 0.8222, 0.1713], ["S", "2i", 0.093, 0.2477, 0.2048], ["S", "2i", 0.4964, 0.1999, 0.9785]], "relaxed_in": "r²SCAN+rVV10", "before_relaxation": {"source": "a measured one from the Crystallography Open Database", "space_group": "P-1", "cell": {"a": 7.971, "b": 10.075, "c": 11.467, "alpha": 79.92, "beta": 82.77, "gamma": 71.17}, "sites": [["Na", "2i", 0.1938, 0.0476, 0.0469], ["B", "2i", 0.2606, 0.8671, 0.7881], ["C", "2i", 0.041, 0.7981, 0.6787], ["C", "2i", 0.105, 0.2633, 0.4751], ["C", "2i", 0.1481, 0.8403, 0.4909], ["C", "2i", 0.1908, 0.1359, 0.7725], ["C", "2i", 0.2022, 0.3858, 0.7344], ["C", "2i", 0.238, 0.5075, 0.0088], ["C", "2i", 0.242, 0.8785, 0.5608], ["C", "2i", 0.3769, 0.4748, 0.2015], ["C", "2i", 0.4521, 0.1646, 0.7011], ["C", "2i", 0.4721, 0.0253, 0.7178], ["C", "2i", 0.478, 0.2972, 0.0936], ["C", "2i", 0.496, 0.628, 0.7407], ["N", "2i", 0.0248, 0.7897, 0.5639], ["N", "2i", 0.1768, 0.8529, 0.6779], ["N", "2i", 0.2782, 0.233, 0.7349], ["N", "2i", 0.3097, 0.0066, 0.761], ["N", "2i", 0.3625, 0.4291, 0.0982], ["N", "2i", 0.4313, 0.7395, 0.8069], ["H", "2i", 0.0548, 0.309, 0.5458], ["H", "2i", 0.0892, 0.406, 0.7833], ["H", "2i", 0.1353, 0.3323, 0.4115], ["H", "2i", 0.1558, 0.4549, 0.0034], ["H", "2i", 0.163, 0.875, 0.87], ["H", "2i", 0.1637, 0.8469, 0.4068], ["H", "2i", 0.1707, 0.6007, 0.0313], ["H", "2i", 0.1813, 0.4327, 0.6528], ["H", "2i", 0.2123, 0.1843, 0.4942], ["H", "2i", 0.2848, 0.4213, 0.7668], ["H", "2i", 0.3038, 0.5197, 0.9316], ["H", "2i", 0.3094, 0.5627, 0.227], ["H", "2i", 0.3371, 0.9166, 0.5347], ["H", "2i", 0.4209, 0.0479, 0.2975], ["H", "2i", 0.4565, 0.6252, 0.6667], ["H", "2i", 0.4585, 0.7921, 0.3286], ["S", "2i", 0.0259, 0.8272, 0.1718], ["S", "2i", 0.0876, 0.2522, 0.2044], ["S", "2i", 0.4974, 0.199, 0.9826]]}}, "values": {"formation_energy_eV_per_atom": -0.153, "energy_above_hull_meV_per_atom": 186, "cohesive_energy_eV_per_atom": 4.65, "band_gap_eV": 3.46, "gap_is_direct": true, "least_direct_gap_eV": 3.46, "density_g_per_cm3": 1.51, "volume_Å3_per_atom": 10.58, "magnetic_order": "none", "covalent_groups_of_non_metals_per_formula_unit": {"C12H16BN6S3": 1}, "dimensions_of_bonding": 1, "is_polar": false, "nearest_neighbours_Å": {"C–H": 1.08, "B–H": 1.2, "C–N": 1.36, "C–S": 1.69, "Na–H": 2.76}, "neighbours": {"Na": "2 H at 2.76 and 2.93 Å, 5 S at 2.83 to 3.16 Å and 1 C at 3.06 Å", "B": "1 H at 1.20 Å and 3 N (1 at 1.54 and 2 at 1.55 Å)", "C1 and C11": "2 N at 1.36 to 1.37 Å (106 to 107° apart) and 1 S at 1.69 to 1.70 Å", "C2, C5 and C6": "3 H at 1.09 Å and 1 N at 1.44 to 1.45 Å", "C3, C7, C8, C9, C10 and C12": "1 H at 1.08 Å, 1 C at 1.35 to 1.36 Å and 1 N at 1.37 to 1.38 Å (C–C–N 106 to 109°)", "C4": "2 N at 1.36 Å (107° apart), 1 S at 1.70 Å and 1 Na at 3.06 Å", "N1, N3 and N5": "3 C at 1.36 to 1.45 Å", "N2, N4 and N6": "2 C at 1.36 to 1.38 Å (108 to 109° apart) and 1 B at 1.54 to 1.55 Å", "H1, H2, H3, H4, H6, H7, H8, H9, H10, H11, H12, H13, H14, H15 and H16": "1 C at 1.08 to 1.09 Å", "H5": "1 B at 1.20 Å and 2 Na at 2.76 and 2.93 Å", "S1 and S3": "1 C at 1.70 Å and 2 Na at 2.89 to 3.16 Å", "S2": "1 C at 1.69 Å and 1 Na at 2.83 Å"}, "shortest_distances_of_other_pairs_Å": {"Na–N": 3.3, "Na–Na": 3.79}, "lowest_mixture_of_other_formulas": [{"formula": "(NH4)2S", "space_group": "Fm-3m", "share_of_atoms": 0.517, "formation_energy_eV_per_atom": -0.377, "structure_is_from": "OQMD"}, {"formula": "C", "share_of_atoms": 0.291}, {"formula": "C3H6N6", "space_group": "P2_1/c", "share_of_atoms": 0.086, "formation_energy_eV_per_atom": -0.23}, {"formula": "BN", "space_group": "P6_3/mmc", "share_of_atoms": 0.051, "formation_energy_eV_per_atom": -1.409, "structure_is_from": "the Materials Project"}, {"formula": "Na2S2", "space_group": "P6_3/mmc", "share_of_atoms": 0.043, "formation_energy_eV_per_atom": -1.01, "structure_is_from": "the Materials Project"}, {"formula": "NaS2", "space_group": "I-42d", "share_of_atoms": 0.013, "formation_energy_eV_per_atom": -0.716, "structure_is_from": "the Materials Project"}], "energy_above_that_mixture_meV_per_atom": 186}, "measured": ["Measured at 123 K: a = 7.971 Å, b = 10.075 Å, c = 11.467 Å, α = 79.92°, β = 82.77° and γ = 71.17° (Acta Crystallographica C, 2014; COD 2019577). The relaxed volume is 3.5% smaller. In the measured cell, the relaxed fractional coordinates put every atom but H within 0.14 Å of its measured place, and every H within 0.32 Å. A measured place of H is often rough, above all where it was found with X-rays, which hardly see H and put it too near the atom that it is bonded to."], "notes_on_the_results": {"notes": ["DFT reaches this structure both by itself and after a learned potential has taken the relaxation's first steps. No distortion of lower symmetry was looked for, except any that an order of spins or orbitals brings, so the crystal may be unstable against one.", "Through its 5 S, Na shares edges with 2 Na. Through its 3 N, B shares no corner. That count leaves out C.", "The strongest bonds, judged by their lengths, form chains, and the shortest contact between those is H–H at 2.30 Å. Between atoms other than H it is C–N at 3.24 Å.", "The formation energy is relative to bcc Na, α-rhombohedral B, graphite, N₂ molecules, H₂ molecules and orthorhombic S₈.", "No moments survive from a start with parallel spins.", "The band gap is direct, at a point near k = (−0.11, 0.02, 0.13). The valence bands are as high at Γ, to within 0.01 eV. Here k is in the reciprocal axes of the conventional cell."]}, "run_times": {"relaxation_and_ground_state": ["The learned potential PET-MAD, first guess at the structure, which DFT may not use (78 atoms): 44 s on 4 vCPUs (Intel Xeon).", "r²SCAN+rVV10 single point, 2 runs (78 atoms, 12 k-points, spin-polarised): 18 to 20 s each on 16 vCPUs (AMD EPYC).", "r²SCAN+rVV10 relaxation, 3 runs (78 atoms): from 29 s (12 k-points, 12 steps) to 45 s (60 k-points, 2 steps) on 16 vCPUs (AMD EPYC), summing to 1.9 min.", "r²SCAN+rVV10 single point with band energies, 2 runs (78 atoms, 12 k-points): 31 s (bands at 46 k-points) and 42 s (bands at 69 k-points) on 16 vCPUs (AMD EPYC).", "Together these used 62 vCPU-minutes."]}}